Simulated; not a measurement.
{"formula": "GdPuBr6", "space_group": "C2", "property": "band gap", "method": {"name": "HSE06, without phonons or spin–orbit coupling", "program": "dft", "known_error": "We have no test on such magnets, and in our tests on four magnetic dioxides of actinides HSE06 missed the measured gap by 0.3 eV on average."}, "notes": ["The least direct gap is taken within one spin.", "Spin–orbit coupling, which is left out, splits a partly filled f shell, and may change this gap markedly.", "Coordinates of k are in the reciprocal axes of the conventional cell.", "The remaining notes are on the crystal's structure and ground state.", "A partly filled 5f shell has several states in r²SCAN, and a calculation can end in one that is up to 0.1 eV per atom above the lowest, with another gap and another ranking of the magnetic orders.", "r²SCAN puts the filled 5f levels of plutonium too high and the empty ones too low, so the real gap may be much wider than r²SCAN's, as it was by 1.5 to 2 eV in our tests of three dioxides.", "r²SCAN+rVV10 can choose the wrong magnetic order, or give one to a crystal that really has none."], "caution": "The crystal's structure or ground state is in some doubt; see the notes after the results.", "structure": {"cell": {"a": 7.292, "b": 12.52, "c": 6.753, "beta": 111.08}, "sites": [["Gd", "2a", 0, 0, 0], ["Pu", "2a", 0, 0.6673, 0], ["Br", "4c", 0.2346, 0.8355, 0.2556], ["Br", "4c", 0.24, 0.005, 0.7519], ["Br", "4c", 0.2476, 0.6583, 0.7491]], "relaxed_in": "r²SCAN+rVV10", "starting_structure": "a calculated one from the Open Quantum Materials Database"}, "values": {"band_gap_eV": 3.4, "gap_type": "indirect", "valence_top_at": "Γ", "conduction_bottom_at": "zone-boundary point k = (0, 1, 0)", "least_direct_gap_eV": 3.48, "least_direct_gap_at": "Γ", "band_gap_with_spin_orbit_eV": null}, "ground_state": {"method": "r²SCAN+rVV10", "program": "dft", "energy_above_hull_meV_per_atom": 40, "band_gap_eV": 1.05, "band_gap_with_spin_orbit_eV": 0.92, "magnetic_order": "ferrimagnetic", "kind_of_order_is_decided_in_this_method": false}, "notes_on_the_results": {"notes": ["Both edges belong to the minority spin.", "HSE06 with spin–orbit coupling isn't set up here for magnets. The change that the coupling makes in r²SCAN+rVV10 would leave a gap of 3.27 eV, but what it does to this partly filled shell there needn't hold in HSE06.", "The remaining notes are on the crystal's structure and ground state.", "The ground state's moments on plutonium are the spins alone, without the orbital moments that spin–orbit coupling brings. The real moments on plutonium, and their order, may be quite different, or they may vanish.", "The magnetic order is undecided, since the lowest states are too close to rank with confidence."]}, "run_times": {"this_property": ["HSE06 single point with band energies, 2 runs (8 atoms, 3×3×3 k-mesh, bands at 6 k-points, spin-polarised): 3.9 to 4.7 min each on 16 vCPUs (AMD EPYC).", "PBEsol+U single point, 2 runs (8 atoms, 12 k-points, spin-polarised): 9 to 27 s each on 4 vCPUs (AMD EPYC).", "PBEsol+U search for the lowest filling of the orbitals (8 atoms, 12 k-points, spin-polarised, light settings): 24 s on 4 vCPUs (AMD EPYC).", "Together these used 2.4 vCPU-hours."]}}